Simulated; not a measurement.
{"material": "amorphous Hf₀.₉Sr₀.₁O₁.₁₆N₀.₅ on GaN", "family": "amorphous insulators on GaN and silicon carbide", "design": {"channel": "GaN", "host": "Hf", "guest": "Sr", "share": 0.1, "nitrogen": 0.3}, "what": "one periodic stack of amorphous Hf₀.₉Sr₀.₁O₁.₁₆N₀.₅ and GaN(0001), with two interfaces", "formula": "Ga120Hf36Sr4H18N142O52", "method": "Quenched from the melt with the learned potential PET-MAD, and partly relaxed in r²SCAN with the channel's inner planes held. The barriers use this stack's line-up, HSE06 edges for the channel, and dielectric-dependent PBE0 edges for the vibrating glass. The channel is two mirrored halves, whose backs are capped with hydrogen and face each other across a gap.", "check_against_measurements": {"summary": "Barriers for holes were compared with 18 photoemission values from three groups, mostly of simple oxides on GaN. A change of insulator within one group's values was 0.63 eV off, against 1.03 eV for predicting no change, but among the metal oxides alone it was hardly better than predicting no change. Barriers for electrons failed the same check (1.6 eV off, no better than no change), and oxynitrides, the interface's own dipole and the other properties are unchecked.", "properties": {"barrier for holes": {"bar": "missed, with an error in a change of 0.63 eV, where 0.5 was allowed and predicting no change gives 1.03", "least_change_taken_as_resolved": "0.65 eV"}}, "failed": {"barrier for electrons": "an error in a change of 1.63 eV, against a bar of 0.50 and 1.60 for predicting no change"}}, "known_limit": "Against 12 measured cases on GaN and SiC, ten of this method's conduction edges were within about 0.8 eV, as often high as low. MgO's was about 3 eV too low, and that of an oxide of Al and Ti 1.5 eV too high. So a change in the barrier for electrons between insulators was no better than predicting none.", "caveats": ["By our own rule, a cell is partly crystallised if its cations' strongest Bragg peak is over half a perfect crystal's. Glassy ones have 0.15 to 0.4 of it, and some lie between.", "The hybrid's gaps of these glasses can miss those of real films by about 2 eV either way. Silica's is 9.9 eV against a measured 8.9 (Afanas'ev and Stesmans, 2000), and MgO's barriers on GaN are 2.3 eV for holes and 0.1 for electrons, against a measured 1.2 and 2.8 (Supardan and colleagues, 2019)."], "against_photoemission": "This very pair wasn't compared. In the check's HfO₂ on GaN, the barrier for holes is 0.31 eV above the median of 2 series of measurements (whose values span 1.3 eV). Nitrogen moves the valence edge, and this design may miss by another amount.", "quench_ps": 13.8, "partly_crystallised": false, "strongest_bragg_peak_of_the_cations": 0.286, "barriers_ev": {"electrons": 0.866, "holes": 0.205}, "r2scan_gap_at_one_k_point_ev": 1.842, "largest_force_left_ev_angstrom": 0.047, "structure_from_learned_potential": {"lattice_angstrom": [[9.567, 5.524, 0.0], [-9.567, 5.524, 0.0], [0.0, 0.0, 44.651]], "sites_fractional": [["Ga", 0.007, 0.5081, 0.6293], ["Ga", 0.1713, 0.8419, 0.6276], ["Ga", 0.002, 0.0033, 0.6298], ["Ga", 0.1696, 0.336, 0.6282], ["Ga", 0.335, 0.6726, 0.6281], ["Ga", 0.3389, 0.1685, 0.6264], ["Ga", 0.5027, 0.4994, 0.6303], ["Ga", 0.6688, 0.8363, 0.6247], ["Ga", 0.5078, 0.006, 0.6285], ["Ga", 0.6706, 0.3347, 0.6275], ["Ga", 0.8349, 0.6723, 0.6287], ["Ga", 0.8394, 0.1756, 0.626], ["N", 0.1703, 0.6736, 0.6141], ["N", 0.3398, 0.0027, 0.6132], ["N", 0.1694, 0.1678, 0.6142], ["N", 0.338, 0.5052, 0.6156], ["N", 0.5007, 0.8353, 0.6131], ["N", 0.5046, 0.3363, 0.6137], ["N", 0.6668, 0.665, 0.6138], ["N", 0.838, 0.0048, 0.6135], ["N", 0.6709, 0.1719, 0.6123], ["N", 0.8375, 0.5051, 0.6153], ["N", 0.0013, 0.8371, 0.6144], ["N", 0.0092, 0.3454, 0.613], ["Ga", 0.1669, 0.6672, 0.5703], ["Ga", 0.3345, 0.0001, 0.5699], ["Ga", 0.1665, 0.1665, 0.5703], ["Ga", 0.3343, 0.5008, 0.5709], ["Ga", 0.4994, 0.8336, 0.5698], ["Ga", 0.5009, 0.3341, 0.5701], ["Ga", 0.6663, 0.6652, 0.5701], ["Ga", 0.8347, 0.001, 0.5698], ["Ga", 0.6667, 0.1671, 0.5695], ["Ga", 0.8342, 0.5006, 0.5707], ["Ga", 1.0, 0.8339, 0.5704], ["Ga", 0.0017, 0.3357, 0.5699], ["N", 0.0, 0.5, 0.5559], ["N", 0.1667, 0.8333, 0.5559], ["N", 0.0, 0.0, 0.5559], ["N", 0.1667, 0.3333, 0.5559], ["N", 0.3333, 0.6667, 0.5559], ["N", 0.3333, 0.1667, 0.5559], ["N", 0.5, 0.5, 0.5559], ["N", 0.6667, 0.8333, 0.5559], ["N", 0.5, 0.0, 0.5559], ["N", 0.6667, 0.3333, 0.5559], ["N", 0.8333, 0.6667, 0.5559], ["N", 0.8333, 0.1667, 0.5559], ["Ga", 0.0, 0.5, 0.512], ["Ga", 0.1667, 0.8333, 0.512], ["Ga", 0.0, 0.0, 0.512], ["Ga", 0.1667, 0.3333, 0.512], ["Ga", 0.3333, 0.6667, 0.512], ["Ga", 0.3333, 0.1667, 0.512], ["Ga", 0.5, 0.5, 0.512], ["Ga", 0.6667, 0.8333, 0.512], ["Ga", 0.5, 0.0, 0.512], ["Ga", 0.6667, 0.3333, 0.512], ["Ga", 0.8333, 0.6667, 0.512], ["Ga", 0.8333, 0.1667, 0.512], ["N", 0.1667, 0.6667, 0.4977], ["N", 0.3333, 1.0, 0.4977], ["N", 0.1667, 0.1667, 0.4977], ["N", 0.3333, 0.5, 0.4977], ["N", 0.5, 0.8333, 0.4977], ["N", 0.5, 0.3333, 0.4977], ["N", 0.6667, 0.6667, 0.4977], ["N", 0.8333, 1.0, 0.4977], ["N", 0.6667, 0.1667, 0.4977], ["N", 0.8333, 0.5, 0.4977], ["N", 0.0, 0.8333, 0.4977], ["N", 1.0, 0.3333, 0.4977], ["Ga", 0.1667, 0.6667, 0.4539], ["Ga", 0.3333, 1.0, 0.4539], ["Ga", 0.1667, 0.1667, 0.4539], ["Ga", 0.3333, 0.5, 0.4539], ["Ga", 0.5, 0.8333, 0.4539], ["Ga", 0.5, 0.3333, 0.4539], ["Ga", 0.6667, 0.6667, 0.4539], ["Ga", 0.8333, 1.0, 0.4539], ["Ga", 0.6667, 0.1667, 0.4539], ["Ga", 0.8333, 0.5, 0.4539], ["Ga", 0.0, 0.8333, 0.4539], ["Ga", 1.0, 0.3333, 0.4539], ["N", 0.0, 0.5, 0.4395], ["N", 0.1667, 0.8333, 0.4395], ["N", 0.0, 0.0, 0.4395], ["N", 0.1667, 0.3333, 0.4395], ["N", 0.3333, 0.6667, 0.4395], ["N", 0.3333, 0.1667, 0.4395], ["N", 0.5, 0.5, 0.4395], ["N", 0.6667, 0.8333, 0.4395], ["N", 0.5, 0.0, 0.4395], ["N", 0.6667, 0.3333, 0.4395], ["N", 0.8333, 0.6667, 0.4395], ["N", 0.8333, 0.1667, 0.4395], ["Ga", 0.0, 0.5, 0.3957], ["Ga", 0.1667, 0.8333, 0.3957], ["Ga", 0.0, 0.0, 0.3957], ["Ga", 0.1667, 0.3333, 0.3957], ["Ga", 0.3333, 0.6667, 0.3957], ["Ga", 0.3333, 0.1667, 0.3957], ["Ga", 0.5, 0.5, 0.3957], ["Ga", 0.6667, 0.8333, 0.3957], ["Ga", 0.5, 0.0, 0.3957], ["Ga", 0.6667, 0.3333, 0.3957], ["Ga", 0.8333, 0.6667, 0.3957], ["Ga", 0.8333, 0.1667, 0.3957], ["N", 0.1667, 0.6667, 0.3814], ["N", 0.3333, 1.0, 0.3814], ["N", 0.1667, 0.1667, 0.3814], ["N", 0.3333, 0.5, 0.3814], ["N", 0.5, 0.8333, 0.3814], ["N", 0.5, 0.3333, 0.3814], ["N", 0.6667, 0.6667, 0.3814], ["N", 0.8333, 1.0, 0.3814], ["N", 0.6667, 0.1667, 0.3814], ["N", 0.8333, 0.5, 0.3814], ["N", 0.0, 0.8333, 0.3814], ["N", 1.0, 0.3333, 0.3814], ["H", 0.3333, 1.0, 0.3585], ["H", 0.1667, 0.1667, 0.3585], ["H", 0.3333, 0.5, 0.3585], ["H", 0.5, 0.8333, 0.3585], ["H", 0.6667, 0.6667, 0.3585], ["H", 0.6667, 0.1667, 0.3585], ["H", 0.8333, 0.5, 0.3585], ["H", 0.0, 0.8333, 0.3585], ["H", 1.0, 0.3333, 0.3585], ["Ga", 0.9889, 0.4926, 0.9968], ["Ga", 0.1569, 0.8175, 0.0], ["Ga", 0.0003, 0.9989, 0.0002], ["Ga", 0.1664, 0.3323, 0.0071], ["Ga", 0.324, 0.6569, 0.9982], ["Ga", 0.3262, 0.1551, 0.0005], ["Ga", 0.4911, 0.4848, 0.0019], ["Ga", 0.6622, 0.8345, 0.9975], ["Ga", 0.4878, 0.9888, 0.9982], ["Ga", 0.6595, 0.3298, 0.0002], ["Ga", 0.8257, 0.6668, 0.9967], ["Ga", 0.8292, 0.1597, 0.0074], ["N", 0.1561, 0.6527, 0.0148], ["N", 0.3251, 0.9872, 0.0149], ["N", 0.1641, 0.1642, 0.0152], ["N", 0.3314, 0.4961, 0.0162], ["N", 0.4932, 0.8269, 0.0132], ["N", 0.4931, 0.3208, 0.0162], ["N", 0.6572, 0.6626, 0.0127], ["N", 0.8306, 0.9945, 0.0154], ["N", 0.6604, 0.1597, 0.0126], ["N", 0.826, 0.499, 0.013], ["N", 0.9951, 0.829, 0.0135], ["N", 0.9959, 0.3292, 0.0142], ["Ga", 0.1659, 0.6652, 0.0577], ["Ga", 0.3323, 0.9976, 0.0581], ["Ga", 0.1668, 0.165, 0.0591], ["Ga", 0.335, 0.5019, 0.0594], ["Ga", 0.4991, 0.8323, 0.0571], ["Ga", 0.4992, 0.3319, 0.0589], ["Ga", 0.6663, 0.6667, 0.0571], ["Ga", 0.8328, 0.997, 0.0591], ["Ga", 0.6634, 0.1656, 0.0584], ["Ga", 0.8331, 0.5013, 0.0571], ["Ga", 0.9995, 0.8317, 0.0575], ["Ga", 0.0001, 0.3353, 0.0595], ["N", 0.0, 0.5, 0.0725], ["N", 0.1667, 0.8333, 0.0725], ["N", 0.0, 0.0, 0.0725], ["N", 0.1667, 0.3333, 0.0725], ["N", 0.3333, 0.6667, 0.0725], ["N", 0.3333, 0.1667, 0.0725], ["N", 0.5, 0.5, 0.0725], ["N", 0.6667, 0.8333, 0.0725], ["N", 0.5, 0.0, 0.0725], ["N", 0.6667, 0.3333, 0.0725], ["N", 0.8333, 0.6667, 0.0725], ["N", 0.8333, 0.1667, 0.0725], ["Ga", 0.0, 0.5, 0.1163], ["Ga", 0.1667, 0.8333, 0.1163], ["Ga", 0.0, 0.0, 0.1163], ["Ga", 0.1667, 0.3333, 0.1163], ["Ga", 0.3333, 0.6667, 0.1163], ["Ga", 0.3333, 0.1667, 0.1163], ["Ga", 0.5, 0.5, 0.1163], ["Ga", 0.6667, 0.8333, 0.1163], ["Ga", 0.5, 0.0, 0.1163], ["Ga", 0.6667, 0.3333, 0.1163], ["Ga", 0.8333, 0.6667, 0.1163], ["Ga", 0.8333, 0.1667, 0.1163], ["N", 0.1667, 0.6667, 0.1307], ["N", 0.3333, 1.0, 0.1307], ["N", 0.1667, 0.1667, 0.1307], ["N", 0.3333, 0.5, 0.1307], ["N", 0.5, 0.8333, 0.1307], ["N", 0.5, 0.3333, 0.1307], ["N", 0.6667, 0.6667, 0.1307], ["N", 0.8333, 1.0, 0.1307], ["N", 0.6667, 0.1667, 0.1307], ["N", 0.8333, 0.5, 0.1307], ["N", 0.0, 0.8333, 0.1307], ["N", 1.0, 0.3333, 0.1307], ["Ga", 0.1667, 0.6667, 0.1745], ["Ga", 0.3333, 1.0, 0.1745], ["Ga", 0.1667, 0.1667, 0.1745], ["Ga", 0.3333, 0.5, 0.1745], ["Ga", 0.5, 0.8333, 0.1745], ["Ga", 0.5, 0.3333, 0.1745], ["Ga", 0.6667, 0.6667, 0.1745], ["Ga", 0.8333, 1.0, 0.1745], ["Ga", 0.6667, 0.1667, 0.1745], ["Ga", 0.8333, 0.5, 0.1745], ["Ga", 0.0, 0.8333, 0.1745], ["Ga", 1.0, 0.3333, 0.1745], ["N", 0.0, 0.5, 0.1888], ["N", 0.1667, 0.8333, 0.1888], ["N", 0.0, 0.0, 0.1888], ["N", 0.1667, 0.3333, 0.1888], ["N", 0.3333, 0.6667, 0.1888], ["N", 0.3333, 0.1667, 0.1888], ["N", 0.5, 0.5, 0.1888], ["N", 0.6667, 0.8333, 0.1888], ["N", 0.5, 0.0, 0.1888], ["N", 0.6667, 0.3333, 0.1888], ["N", 0.8333, 0.6667, 0.1888], ["N", 0.8333, 0.1667, 0.1888], ["Ga", 0.0, 0.5, 0.2327], ["Ga", 0.1667, 0.8333, 0.2327], ["Ga", 0.0, 0.0, 0.2327], ["Ga", 0.1667, 0.3333, 0.2327], ["Ga", 0.3333, 0.6667, 0.2327], ["Ga", 0.3333, 0.1667, 0.2327], ["Ga", 0.5, 0.5, 0.2327], ["Ga", 0.6667, 0.8333, 0.2327], ["Ga", 0.5, 0.0, 0.2327], ["Ga", 0.6667, 0.3333, 0.2327], ["Ga", 0.8333, 0.6667, 0.2327], ["Ga", 0.8333, 0.1667, 0.2327], ["N", 0.1667, 0.6667, 0.247], ["N", 0.3333, 1.0, 0.247], ["N", 0.1667, 0.1667, 0.247], ["N", 0.3333, 0.5, 0.247], ["N", 0.5, 0.8333, 0.247], ["N", 0.5, 0.3333, 0.247], ["N", 0.6667, 0.6667, 0.247], ["N", 0.8333, 1.0, 0.247], ["N", 0.6667, 0.1667, 0.247], ["N", 0.8333, 0.5, 0.247], ["N", 0.0, 0.8333, 0.247], ["N", 1.0, 0.3333, 0.247], ["H", 0.3333, 1.0, 0.2698], ["H", 0.1667, 0.1667, 0.2698], ["H", 0.3333, 0.5, 0.2698], ["H", 0.5, 0.8333, 0.2698], ["H", 0.6667, 0.6667, 0.2698], ["H", 0.6667, 0.1667, 0.2698], ["H", 0.8333, 0.5, 0.2698], ["H", 0.0, 0.8333, 0.2698], ["H", 1.0, 0.3333, 0.2698], ["O", 0.6803, 0.3678, 0.8431], ["Hf", 0.7146, 0.5441, 0.8692], ["Sr", 0.9131, 0.2143, 0.8767], ["O", 0.2043, 0.5914, 0.7291], ["Hf", 0.453, 0.2868, 0.9349], ["O", 0.282, 0.541, 0.8401], ["O", 0.4539, 0.4304, 0.9623], ["Hf", 0.7744, 0.3019, 0.8128], ["O", 0.6591, 0.8131, 0.6658], ["O", 0.8272, 0.6796, 0.6715], ["O", 0.4334, 0.6422, 0.8888], ["O", 0.3812, 0.1615, 0.7833], ["Hf", 0.4882, 0.3367, 0.8176], ["O", 0.1492, 0.6863, 0.8484], ["Hf", 0.3458, 0.7493, 0.8667], ["N", 0.7285, 0.157, 0.7768], ["O", 0.1863, 0.7916, 0.7901], ["Hf", 0.239, 0.1194, 0.8763], ["O", 0.7508, 0.7316, 0.8906], ["O", 0.1635, 0.3207, 0.6694], ["O", 0.1023, 0.932, 0.9048], ["N", 0.7154, 0.2094, 0.9064], ["Hf", 0.6222, 0.9485, 0.8078], ["Hf", 0.6584, 0.8391, 0.8749], ["O", 0.8874, 0.4674, 0.7809], ["N", 0.9861, 0.6327, 0.7291], ["Sr", 0.3231, 0.4822, 0.7047], ["Hf", 0.8661, 0.1022, 0.7579], ["O", 0.9023, 0.6582, 0.8443], ["O", 0.9651, 0.3811, 0.8298], ["O", 0.8035, 0.9912, 0.9043], ["Hf", 0.6413, 0.015, 0.9288], ["O", 0.1323, 0.9914, 0.785], ["O", 0.9097, 0.5765, 0.8992], ["O", 0.1894, 0.9012, 0.7243], ["N", 0.8203, 0.7556, 0.7356], ["Hf", 0.1771, 0.7296, 0.6989], ["O", 0.1369, 0.9364, 0.8472], ["O", 0.6273, 0.4277, 0.906], ["O", 0.3822, 0.8402, 0.7238], ["O", 0.0211, 0.5635, 0.6709], ["Hf", 0.7885, 0.4018, 0.9272], ["N", 0.3901, 0.1674, 0.8435], ["O", 0.6197, 0.5885, 0.781], ["O", 0.9217, 0.7096, 0.7875], ["N", 0.5305, 0.921, 0.8915], ["O", 0.5498, 0.7058, 0.7171], ["Hf", 0.7631, 0.5492, 0.7617], ["Hf", 0.0306, 0.6228, 0.811], ["N", 0.9992, 0.0019, 0.6738], ["Hf", 0.8123, 0.8434, 0.6945], ["N", 0.3949, 0.1084, 0.9022], ["Hf", 0.4521, 0.5855, 0.8134], ["Hf", 0.1424, 0.5938, 0.9349], ["O", 0.6656, 0.1227, 0.8359], ["N", 0.298, 0.6121, 0.9581], ["O", 0.2243, 0.7631, 0.9019], ["Hf", 0.992, 0.1822, 0.6912], ["Hf", 0.514, 0.8406, 0.6913], ["O", 0.8115, 0.6977, 0.9563], ["Hf", 0.5447, 0.1513, 0.7627], ["Hf", 0.2136, 0.189, 0.7656], ["N", 0.7707, 0.0177, 0.7143], ["Hf", 0.6455, 0.7528, 0.7562], ["N", 0.55, 0.0139, 0.6692], ["Hf", 0.0232, 0.8397, 0.7518], ["Hf", 0.1372, 0.3452, 0.8161], ["O", 0.8356, 0.3558, 0.7194], ["Hf", 0.8565, 0.8753, 0.9354], ["Hf", 0.705, 0.165, 0.6936], ["O", 0.5422, 0.1708, 0.7198], ["O", 0.9986, 0.0162, 0.9598], ["Sr", 0.9424, 0.9338, 0.8194], ["N", 0.8672, 0.2159, 0.6664], ["N", 0.5463, 0.5179, 0.8433], ["O", 0.3925, 0.9298, 0.8448], ["O", 0.1465, 0.5429, 0.785], ["N", 0.6883, 0.8809, 0.9558], ["N", 0.3114, 0.1209, 0.9596], ["Hf", 0.0114, 0.4584, 0.7456], ["O", 0.3214, 0.3073, 0.9041], ["O", 0.6638, 0.4669, 0.7223], ["Hf", 0.2764, 0.4332, 0.8804], ["O", 0.0316, 0.2911, 0.7308], ["O", 0.5193, 0.7792, 0.8382], ["N", 0.0398, 0.1894, 0.7863], ["O", 0.4883, 0.4596, 0.671], ["Hf", 0.5364, 0.1089, 0.8726], ["Hf", 0.1893, 0.0452, 0.6963], ["N", 0.9554, 0.4582, 0.9555], ["N", 0.4742, 0.7357, 0.7811], ["O", 0.1323, 0.455, 0.9004], ["O", 0.1793, 0.8684, 0.669], ["O", 0.0466, 0.0337, 0.7336], ["N", 0.7624, 0.9245, 0.7822], ["O", 0.3304, 0.6946, 0.6713], ["O", 0.6363, 0.3226, 0.9588], ["O", 0.4748, 0.9823, 0.9555], ["O", 0.7719, 0.9672, 0.8431], ["Hf", 0.841, 0.5207, 0.6944], ["O", 0.1531, 0.7812, 0.9586], ["Hf", 0.2918, 0.9904, 0.814], ["Hf", 0.3125, 0.743, 0.7645], ["Hf", 0.4926, 0.3134, 0.6969], ["N", 0.3307, 0.3789, 0.7963], ["O", 0.4467, 0.9645, 0.7848], ["O", 0.6788, 0.339, 0.6706], ["Sr", 0.5137, 0.6356, 0.9379], ["Hf", 0.0535, 0.7554, 0.8784], ["N", 0.1488, 0.2461, 0.8551], ["Hf", 0.2829, 0.9597, 0.9353], ["N", 0.3131, 0.2422, 0.7228], ["O", 0.6318, 0.3458, 0.7845], ["O", 0.3526, 0.1588, 0.6681]]}, "structure_after_r2scan": {"lattice_angstrom": [[9.567, 5.524, 0.0], [-9.567, 5.524, 0.0], [0.0, 0.0, 44.651]], "sites_fractional": [["Ga", 0.0085, 0.5086, 0.6296], ["Ga", 0.1724, 0.8427, 0.628], ["Ga", 0.0035, 0.004, 0.6303], ["Ga", 0.1713, 0.3367, 0.628], ["Ga", 0.3362, 0.6737, 0.6281], ["Ga", 0.3402, 0.1693, 0.6268], ["Ga", 0.5041, 0.5008, 0.6303], ["Ga", 0.6704, 0.8372, 0.6245], ["Ga", 0.5097, 0.0074, 0.6289], ["Ga", 0.672, 0.336, 0.6276], ["Ga", 0.8364, 0.6733, 0.6287], ["Ga", 0.8413, 0.1775, 0.6266], ["N", 0.1715, 0.6747, 0.6142], ["N", 0.3411, 0.0038, 0.6134], ["N", 0.171, 0.1683, 0.6142], ["N", 0.3395, 0.5064, 0.6155], ["N", 0.5021, 0.8365, 0.6131], ["N", 0.5057, 0.3373, 0.6138], ["N", 0.6684, 0.666, 0.6137], ["N", 0.8397, 0.0064, 0.6136], ["N", 0.6727, 0.1734, 0.6125], ["N", 0.8393, 0.5063, 0.6153], ["N", 0.0028, 0.8382, 0.6144], ["N", 0.0115, 0.3466, 0.6129], ["Ga", 0.167, 0.6674, 0.5704], ["Ga", 0.3347, 0.0003, 0.5702], ["Ga", 0.1666, 0.1664, 0.5705], ["Ga", 0.3345, 0.501, 0.571], ["Ga", 0.4995, 0.8339, 0.5699], ["Ga", 0.501, 0.3341, 0.5703], ["Ga", 0.6665, 0.6653, 0.5702], ["Ga", 0.8352, 0.0015, 0.5701], ["Ga", 0.6669, 0.1672, 0.5697], ["Ga", 0.8344, 0.5009, 0.5708], ["Ga", 0.0002, 0.8342, 0.5706], ["Ga", 0.0019, 0.3358, 0.57], ["N", 0.0, 0.5, 0.5559], ["N", 0.1667, 0.8333, 0.5559], ["N", 0.0, 0.0, 0.5559], ["N", 0.1667, 0.3333, 0.5559], ["N", 0.3333, 0.6667, 0.5559], ["N", 0.3333, 0.1667, 0.5559], ["N", 0.5, 0.5, 0.5559], ["N", 0.6667, 0.8333, 0.5559], ["N", 0.5, 0.0, 0.5559], ["N", 0.6667, 0.3333, 0.5559], ["N", 0.8333, 0.6667, 0.5559], ["N", 0.8333, 0.1667, 0.5559], ["Ga", 0.0, 0.5, 0.512], ["Ga", 0.1667, 0.8333, 0.512], ["Ga", 0.0, 0.0, 0.512], ["Ga", 0.1667, 0.3333, 0.512], ["Ga", 0.3333, 0.6667, 0.512], ["Ga", 0.3333, 0.1667, 0.512], ["Ga", 0.5, 0.5, 0.512], ["Ga", 0.6667, 0.8333, 0.512], ["Ga", 0.5, 0.0, 0.512], ["Ga", 0.6667, 0.3333, 0.512], ["Ga", 0.8333, 0.6667, 0.512], ["Ga", 0.8333, 0.1667, 0.512], ["N", 0.1667, 0.6667, 0.4977], ["N", 0.3333, 1.0, 0.4977], ["N", 0.1667, 0.1667, 0.4977], ["N", 0.3333, 0.5, 0.4977], ["N", 0.5, 0.8333, 0.4977], ["N", 0.5, 0.3333, 0.4977], ["N", 0.6667, 0.6667, 0.4977], ["N", 0.8333, 1.0, 0.4977], ["N", 0.6667, 0.1667, 0.4977], ["N", 0.8333, 0.5, 0.4977], ["N", 0.0, 0.8333, 0.4977], ["N", 1.0, 0.3333, 0.4977], ["Ga", 0.1667, 0.6667, 0.4539], ["Ga", 0.3333, 1.0, 0.4539], ["Ga", 0.1667, 0.1667, 0.4539], ["Ga", 0.3333, 0.5, 0.4539], ["Ga", 0.5, 0.8333, 0.4539], ["Ga", 0.5, 0.3333, 0.4539], ["Ga", 0.6667, 0.6667, 0.4539], ["Ga", 0.8333, 1.0, 0.4539], ["Ga", 0.6667, 0.1667, 0.4539], ["Ga", 0.8333, 0.5, 0.4539], ["Ga", 0.0, 0.8333, 0.4539], ["Ga", 1.0, 0.3333, 0.4539], ["N", 0.0, 0.5, 0.4395], ["N", 0.1667, 0.8333, 0.4395], ["N", 0.0, 0.0, 0.4395], ["N", 0.1667, 0.3333, 0.4395], ["N", 0.3333, 0.6667, 0.4395], ["N", 0.3333, 0.1667, 0.4395], ["N", 0.5, 0.5, 0.4395], ["N", 0.6667, 0.8333, 0.4395], ["N", 0.5, 0.0, 0.4395], ["N", 0.6667, 0.3333, 0.4395], ["N", 0.8333, 0.6667, 0.4395], ["N", 0.8333, 0.1667, 0.4395], ["Ga", 0.0, 0.5, 0.3957], ["Ga", 0.1667, 0.8333, 0.3957], ["Ga", 0.0, 0.0, 0.3957], ["Ga", 0.1667, 0.3333, 0.3957], ["Ga", 0.3333, 0.6667, 0.3957], ["Ga", 0.3333, 0.1667, 0.3957], ["Ga", 0.5, 0.5, 0.3957], ["Ga", 0.6667, 0.8333, 0.3957], ["Ga", 0.5, 0.0, 0.3957], ["Ga", 0.6667, 0.3333, 0.3957], ["Ga", 0.8333, 0.6667, 0.3957], ["Ga", 0.8333, 0.1667, 0.3957], ["N", 0.1667, 0.6667, 0.3814], ["N", 0.3333, 1.0, 0.3814], ["N", 0.1667, 0.1667, 0.3814], ["N", 0.3333, 0.5, 0.3814], ["N", 0.5, 0.8333, 0.3814], ["N", 0.5, 0.3333, 0.3814], ["N", 0.6667, 0.6667, 0.3814], ["N", 0.8333, 1.0, 0.3814], ["N", 0.6667, 0.1667, 0.3814], ["N", 0.8333, 0.5, 0.3814], ["N", 0.0, 0.8333, 0.3814], ["N", 1.0, 0.3333, 0.3814], ["H", 0.3333, 1.0, 0.3585], ["H", 0.1667, 0.1667, 0.3585], ["H", 0.3333, 0.5, 0.3585], ["H", 0.5, 0.8333, 0.3585], ["H", 0.6667, 0.6667, 0.3585], ["H", 0.6667, 0.1667, 0.3585], ["H", 0.8333, 0.5, 0.3585], ["H", 0.0, 0.8333, 0.3585], ["H", 1.0, 0.3333, 0.3585], ["Ga", 0.9889, 0.4941, 0.997], ["Ga", 0.1578, 0.8197, 0.0001], ["Ga", 0.0003, 0.0, 0.0001], ["Ga", 0.1673, 0.3338, 0.006], ["Ga", 0.3233, 0.6573, 0.9984], ["Ga", 0.3273, 0.1572, 0.0001], ["Ga", 0.4924, 0.4866, 0.002], ["Ga", 0.663, 0.8364, 0.9975], ["Ga", 0.4882, 0.9898, 0.998], ["Ga", 0.6605, 0.3316, 0.9999], ["Ga", 0.8263, 0.6687, 0.997], ["Ga", 0.8298, 0.1607, 0.0067], ["N", 0.1563, 0.6546, 0.0149], ["N", 0.3259, 0.9889, 0.0148], ["N", 0.1645, 0.1657, 0.0151], ["N", 0.332, 0.497, 0.0162], ["N", 0.4933, 0.8283, 0.0134], ["N", 0.4943, 0.3223, 0.0161], ["N", 0.6581, 0.6641, 0.013], ["N", 0.8314, 0.996, 0.0155], ["N", 0.6609, 0.1612, 0.0127], ["N", 0.8261, 0.5004, 0.0132], ["N", 0.9958, 0.8306, 0.0137], ["N", 0.9965, 0.3303, 0.0142], ["Ga", 0.1657, 0.6654, 0.0577], ["Ga", 0.3323, 0.9978, 0.0578], ["Ga", 0.1669, 0.1655, 0.0588], ["Ga", 0.3348, 0.5017, 0.0592], ["Ga", 0.499, 0.8325, 0.057], ["Ga", 0.4993, 0.3319, 0.0587], ["Ga", 0.6663, 0.667, 0.057], ["Ga", 0.8329, 0.9974, 0.0589], ["Ga", 0.6634, 0.1657, 0.0581], ["Ga", 0.8328, 0.5014, 0.057], ["Ga", 0.9995, 0.832, 0.0574], ["Ga", 0.0003, 0.3353, 0.0591], ["N", 0.0, 0.5, 0.0725], ["N", 0.1667, 0.8333, 0.0725], ["N", 0.0, 0.0, 0.0725], ["N", 0.1667, 0.3333, 0.0725], ["N", 0.3333, 0.6667, 0.0725], ["N", 0.3333, 0.1667, 0.0725], ["N", 0.5, 0.5, 0.0725], ["N", 0.6667, 0.8333, 0.0725], ["N", 0.5, 0.0, 0.0725], ["N", 0.6667, 0.3333, 0.0725], ["N", 0.8333, 0.6667, 0.0725], ["N", 0.8333, 0.1667, 0.0725], ["Ga", 0.0, 0.5, 0.1163], ["Ga", 0.1667, 0.8333, 0.1163], ["Ga", 0.0, 0.0, 0.1163], ["Ga", 0.1667, 0.3333, 0.1163], ["Ga", 0.3333, 0.6667, 0.1163], ["Ga", 0.3333, 0.1667, 0.1163], ["Ga", 0.5, 0.5, 0.1163], ["Ga", 0.6667, 0.8333, 0.1163], ["Ga", 0.5, 0.0, 0.1163], ["Ga", 0.6667, 0.3333, 0.1163], ["Ga", 0.8333, 0.6667, 0.1163], ["Ga", 0.8333, 0.1667, 0.1163], ["N", 0.1667, 0.6667, 0.1307], ["N", 0.3333, 1.0, 0.1307], ["N", 0.1667, 0.1667, 0.1307], ["N", 0.3333, 0.5, 0.1307], ["N", 0.5, 0.8333, 0.1307], ["N", 0.5, 0.3333, 0.1307], ["N", 0.6667, 0.6667, 0.1307], ["N", 0.8333, 1.0, 0.1307], ["N", 0.6667, 0.1667, 0.1307], ["N", 0.8333, 0.5, 0.1307], ["N", 0.0, 0.8333, 0.1307], ["N", 1.0, 0.3333, 0.1307], ["Ga", 0.1667, 0.6667, 0.1745], ["Ga", 0.3333, 1.0, 0.1745], ["Ga", 0.1667, 0.1667, 0.1745], ["Ga", 0.3333, 0.5, 0.1745], ["Ga", 0.5, 0.8333, 0.1745], ["Ga", 0.5, 0.3333, 0.1745], ["Ga", 0.6667, 0.6667, 0.1745], ["Ga", 0.8333, 1.0, 0.1745], ["Ga", 0.6667, 0.1667, 0.1745], ["Ga", 0.8333, 0.5, 0.1745], ["Ga", 0.0, 0.8333, 0.1745], ["Ga", 1.0, 0.3333, 0.1745], ["N", 0.0, 0.5, 0.1888], ["N", 0.1667, 0.8333, 0.1888], ["N", 0.0, 0.0, 0.1888], ["N", 0.1667, 0.3333, 0.1888], ["N", 0.3333, 0.6667, 0.1888], ["N", 0.3333, 0.1667, 0.1888], ["N", 0.5, 0.5, 0.1888], ["N", 0.6667, 0.8333, 0.1888], ["N", 0.5, 0.0, 0.1888], ["N", 0.6667, 0.3333, 0.1888], ["N", 0.8333, 0.6667, 0.1888], ["N", 0.8333, 0.1667, 0.1888], ["Ga", 0.0, 0.5, 0.2327], ["Ga", 0.1667, 0.8333, 0.2327], ["Ga", 0.0, 0.0, 0.2327], ["Ga", 0.1667, 0.3333, 0.2327], ["Ga", 0.3333, 0.6667, 0.2327], ["Ga", 0.3333, 0.1667, 0.2327], ["Ga", 0.5, 0.5, 0.2327], ["Ga", 0.6667, 0.8333, 0.2327], ["Ga", 0.5, 0.0, 0.2327], ["Ga", 0.6667, 0.3333, 0.2327], ["Ga", 0.8333, 0.6667, 0.2327], ["Ga", 0.8333, 0.1667, 0.2327], ["N", 0.1667, 0.6667, 0.247], ["N", 0.3333, 1.0, 0.247], ["N", 0.1667, 0.1667, 0.247], ["N", 0.3333, 0.5, 0.247], ["N", 0.5, 0.8333, 0.247], ["N", 0.5, 0.3333, 0.247], ["N", 0.6667, 0.6667, 0.247], ["N", 0.8333, 1.0, 0.247], ["N", 0.6667, 0.1667, 0.247], ["N", 0.8333, 0.5, 0.247], ["N", 0.0, 0.8333, 0.247], ["N", 1.0, 0.3333, 0.247], ["H", 0.3333, 1.0, 0.2698], ["H", 0.1667, 0.1667, 0.2698], ["H", 0.3333, 0.5, 0.2698], ["H", 0.5, 0.8333, 0.2698], ["H", 0.6667, 0.6667, 0.2698], ["H", 0.6667, 0.1667, 0.2698], ["H", 0.8333, 0.5, 0.2698], ["H", 0.0, 0.8333, 0.2698], ["H", 1.0, 0.3333, 0.2698], ["O", 0.6876, 0.3798, 0.842], ["Hf", 0.719, 0.5509, 0.8689], ["Sr", 0.909, 0.2103, 0.8755], ["O", 0.2098, 0.5977, 0.7294], ["Hf", 0.456, 0.2931, 0.9345], ["O", 0.284, 0.5465, 0.8406], ["O", 0.458, 0.4358, 0.9625], ["Hf", 0.7778, 0.3061, 0.8123], ["O", 0.6604, 0.8159, 0.6654], ["O", 0.8297, 0.6822, 0.6714], ["O", 0.4348, 0.6476, 0.8889], ["O", 0.3844, 0.168, 0.7834], ["Hf", 0.4956, 0.3466, 0.8168], ["O", 0.151, 0.6931, 0.8485], ["Hf", 0.3472, 0.7555, 0.8669], ["N", 0.7295, 0.1578, 0.7768], ["O", 0.1874, 0.7982, 0.7898], ["Hf", 0.2431, 0.1292, 0.8757], ["O", 0.7518, 0.7358, 0.8915], ["O", 0.1673, 0.321, 0.669], ["O", 0.1027, 0.9377, 0.9053], ["N", 0.7162, 0.2127, 0.9062], ["Hf", 0.6277, 0.9539, 0.8077], ["Hf", 0.6568, 0.8406, 0.875], ["O", 0.8928, 0.4708, 0.7807], ["N", 0.9883, 0.6349, 0.729], ["Sr", 0.3243, 0.4848, 0.7048], ["Hf", 0.8691, 0.1052, 0.7582], ["O", 0.9067, 0.6734, 0.8449], ["O", 0.9688, 0.3885, 0.8296], ["O", 0.8013, 0.9925, 0.9048], ["Hf", 0.6423, 0.0187, 0.9286], ["O", 0.1322, 0.9983, 0.7863], ["O", 0.914, 0.5824, 0.8994], ["O", 0.1931, 0.9045, 0.7246], ["N", 0.8272, 0.761, 0.7359], ["Hf", 0.1789, 0.7334, 0.6994], ["O", 0.1425, 0.9464, 0.8478], ["O", 0.6306, 0.431, 0.9055], ["O", 0.389, 0.8457, 0.7241], ["O", 0.0251, 0.5678, 0.6708], ["Hf", 0.7909, 0.4059, 0.9267], ["N", 0.3972, 0.1771, 0.8435], ["O", 0.6235, 0.589, 0.7804], ["O", 0.9237, 0.7112, 0.7877], ["N", 0.5314, 0.9257, 0.8917], ["O", 0.5642, 0.717, 0.7165], ["Hf", 0.7687, 0.5521, 0.761], ["Hf", 0.0354, 0.6276, 0.811], ["N", 0.0002, 0.0034, 0.6742], ["Hf", 0.8102, 0.8409, 0.6945], ["N", 0.3956, 0.1144, 0.9024], ["Hf", 0.4532, 0.5915, 0.8138], ["Hf", 0.142, 0.5987, 0.9352], ["O", 0.6698, 0.129, 0.8361], ["N", 0.2947, 0.6108, 0.9585], ["O", 0.2259, 0.7694, 0.9024], ["Hf", 0.9946, 0.1862, 0.6912], ["Hf", 0.5143, 0.8423, 0.6909], ["O", 0.8137, 0.7023, 0.9569], ["Hf", 0.546, 0.1541, 0.7627], ["Hf", 0.2168, 0.1955, 0.7659], ["N", 0.7784, 0.0281, 0.7138], ["Hf", 0.6506, 0.7549, 0.7567], ["N", 0.5535, 0.0179, 0.6694], ["Hf", 0.0299, 0.8468, 0.7527], ["Hf", 0.1396, 0.3521, 0.8162], ["O", 0.8404, 0.3604, 0.7195], ["Hf", 0.857, 0.8775, 0.9352], ["Hf", 0.7091, 0.1673, 0.6941], ["O", 0.5473, 0.1761, 0.72], ["O", 0.9983, 0.0189, 0.9599], ["Sr", 0.9344, 0.9145, 0.8206], ["N", 0.8732, 0.227, 0.6665], ["N", 0.5551, 0.5306, 0.8428], ["O", 0.3926, 0.9363, 0.8456], ["O", 0.1546, 0.5528, 0.7855], ["N", 0.6883, 0.8833, 0.9561], ["N", 0.3144, 0.1271, 0.9595], ["Hf", 0.0174, 0.4628, 0.7457], ["O", 0.3286, 0.3192, 0.9041], ["O", 0.6684, 0.4721, 0.7217], ["Hf", 0.274, 0.4386, 0.881], ["O", 0.0422, 0.3002, 0.7298], ["O", 0.5189, 0.7865, 0.8385], ["N", 0.0446, 0.2022, 0.7855], ["O", 0.491, 0.4639, 0.671], ["Hf", 0.5368, 0.115, 0.8725], ["Hf", 0.1923, 0.0495, 0.6968], ["N", 0.9553, 0.4613, 0.9559], ["N", 0.4814, 0.7435, 0.7812], ["O", 0.1312, 0.4613, 0.9009], ["O", 0.1814, 0.8714, 0.6692], ["O", 0.0546, 0.0395, 0.7342], ["N", 0.7684, 0.9282, 0.7824], ["O", 0.333, 0.6969, 0.671], ["O", 0.6396, 0.327, 0.9587], ["O", 0.4755, 0.985, 0.9557], ["O", 0.7736, 0.9687, 0.8432], ["Hf", 0.8441, 0.5217, 0.694], ["O", 0.1547, 0.7864, 0.959], ["Hf", 0.2947, 0.9982, 0.8143], ["Hf", 0.319, 0.7511, 0.765], ["Hf", 0.4965, 0.3179, 0.6968], ["N", 0.3339, 0.385, 0.7971], ["O", 0.4485, 0.9689, 0.7856], ["O", 0.6815, 0.3426, 0.6703], ["Sr", 0.5117, 0.6382, 0.9378], ["Hf", 0.0565, 0.7627, 0.8789], ["N", 0.1508, 0.2535, 0.8558], ["Hf", 0.2825, 0.9649, 0.935], ["N", 0.3179, 0.2475, 0.7229], ["O", 0.6366, 0.348, 0.7839], ["O", 0.3551, 0.1622, 0.6683]]}, "definitions": "The barrier for holes is the channel's valence edge less the insulator's, and that for electrons is the insulator's conduction edge less the channel's. By our own rule, the glass's valence edge passes over one filled level for every 20 anions, which in oxides usually puts it 0.2 to 0.7 eV under the highest, and with nitrogen can put it further. Its conduction edge passes over up to as many empty levels that are spread over fewer than ten atoms.", "run_times": ["r²SCAN and HSE06 on the channel's crystal (4 atoms): 11 s on 16 vCPUs (Intel Xeon).", "melt, quench and vibrations of the glass with PET-MAD, 6 runs (106 atoms): 1,792 to 1,857 s each on 4 vCPUs (AMD EPYC).", "r²SCAN relaxation of the glass in the DFT code, 6 runs (106 atoms): 290 to 1,511 s each on 16 vCPUs (AMD EPYC, Intel Xeon).", "levels of the glass in the DFT code, once with HSE06 and twice with dielectric-dependent PBE0, 6 runs (106 atoms): 630 to 1,438 s each on 16 vCPUs (AMD EPYC, Intel Xeon).", "melt and quench of the insulator on the channel with PET-MAD, 10 runs (282 atoms): 533 to 1,415 s each on 16 vCPUs (AMD EPYC, Intel Xeon).", "r²SCAN relaxation of the stack in the DFT code, 10 runs (372 atoms): 473 to 974 s each on 16 vCPUs (AMD EPYC, Intel Xeon)."]}